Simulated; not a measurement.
{"formula": "ThMg2", "space_group": "P6_3/mmc", "property": "Bader charges", "method": {"name": "r²SCAN, with Bader's analysis of the density", "program": "our DFT code", "known_error": "In our tests on over 100 crystals, our DFT code's and VASP's mean charges of an element differed by 0.01 e in the median, and by about 0.3 e at most, in perchlorates, where our DFT code's match a calculation with all the electrons."}, "notes": ["Sites are numbered by element in the order of the structure's list, and are given only where an element's atoms differ by 0.05 e or more.", "A Bader charge is not an oxidation state: in a salt it's usually smaller, and in an alloy it also counts how the atoms share the space.", "Our own script averages the atoms' charges, and gives any maximum of the density on a bond between two like atoms of a non-metal or metalloid to those atoms.", "Electrons between the atoms, as in an electride, count as an atom's unless the density has a maximum there.", "The values leave out spin–orbit coupling."], "caution": "Some of these results are doubtful; see the notes after them.", "structure": {"cell": {"a": 6.094, "c": 19.459}, "sites": [["Th", "4e", 0, 0, 0.0899], ["Th", "4f", "1/3", "2/3", 0.1584], ["Mg", "4f", "1/3", "2/3", 0.6263], ["Mg", "6g", 0.5, 0, 0], ["Mg", "6h", 0.8389, 0.6778, 0.25]], "relaxed_in": "r²SCAN", "starting_structure": "a calculated one from the Materials Project"}, "values": {"mean_charges_e": {"Th": -0.4, "Mg": null}, "charges_of_unlike_sites_e": {"Th1": -0.46, "Th2": -0.35}, "mean_basin_volumes_Å3": {"Th": 41.9, "Mg": 17.0}, "electrons_outside_the_atoms_per_formula_unit": null}, "ground_state": {"method": "r²SCAN", "program": "our DFT code", "energy_above_hull_meV_per_atom": 3, "magnetic_order": "none"}, "notes_on_the_results": {"notes": ["The density has maxima away from the nuclei, whose 0.27 electrons per formula unit belong to no atom.", "Some are so faint that a small change of the density could remove them. Mg has +0.34 e with them and about +0.20 without, so its charge is not settled.", "The basins leave out 3% of the cell, where the density is under 0.001 electrons per bohr³ or belongs to no atom."]}, "run_times": {"this_property": ["Our DFT code, r²SCAN single point with Bader charges (24 atoms, 192 k-points): 30 s on 16 vCPUs (AMD EPYC)."]}}